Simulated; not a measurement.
{"property": "adsorption energy", "adsorbate": "BH3", "adsorbate_name": "borane", "adsorbate_formula": "H3B", "surface": "bare Ru(0001)", "series": ["Adsorption of compounds of B on bare Ru(0001), changing the ligands", "Adsorption of the compounds MH3 on bare Ru(0001), changing the central atom M", "Adsorption of BH3 on the close-packed faces of bare metals, changing the metal", "Adsorption of BH3 on the metals, nitrides and oxides that meet in selective deposition, changing the surface", "Adsorption of BH3 on Ru(0001), changing how the surface is ended"], "definition": "The energy of the slab with one adsorbate, less those of the relaxed clean slab and the free adsorbate, so that a negative one means binding. It has no zero-point, thermal or spin–orbit term.", "method": "Plane-wave PAW DFT, with a dipole correction and Gaussian smearing of 0.2 eV, extrapolated to none. r²SCAN+rVV10 relaxed the slabs at a cutoff of 570 eV with a shifted 2×2 mesh, and their energies are single points with a shifted 3×3 mesh. rev-vdW-DF2, vdW-DF2 and RPBE each relaxed the lowest structure and its references again, with no search of its own (so a looser form may be lower in it) and with the slab scaled to its own lattice, at 510 eV (570 for vdW-DF2). The free adsorbate is in a box, at Γ with 0.01 eV of smearing. The DFT code's cutoffs are the middle of a smooth edge, and its single points have its search for lower electronic states. The slab's runs have no spin.", "slab": "The slab was cut from the bulk crystal, with 4 atomic layers. The lowest 2 are held at the bulk's places. Its cell has 64 Ru, and one adsorbate on one side, which is 0.99 per nm².", "search": "The learned potential PET-MAD with D3 and another learned potential proposed poses from 208 starts and 48 further moves. DFT took a few steps in 5 trials, and went on to relax 3. The search was for the whole molecule, and didn't look for its reactions, whose products may lie much lower. Starts were put in contact, so a barrier may lie between the gas and a structure here.", "known_errors": "Against 16 measured energies of NH₃ and small organic molecules on Cu, Ag, Au and Pt, r²SCAN+rVV10 failed our check. It missed them by 0.22 eV on average (31% of their mean), always binding too strongly, and changes between like cases by 0.22 eV (42%). The other methods' errors in the energies were 11% in rev-vdW-DF2, 34% in vdW-DF2 and 55% in RPBE (4 cases). None of those adsorbates had B. Against the RPA on its own structures, on Cu, Ru, Mo and TiN, r²SCAN+rVV10 bound molecules more strongly by 0.42 eV on average (44%, in 38 cases), and atoms and radicals by 0.45 eV (12%, in 17). rev-vdW-DF2 did so by 21% and 13%. In 70 random cases, two searches that were at least as thorough as this one differed by over 0.05 eV in five (by up to 1.2 eV, or about 50%), and in a sixth only one of them found a minimum with the molecule whole. So a lower structure is missed in a few per cent or more. In 25 cases, 1.3 to 2 times the area moved the energy by 0.02 eV on average (1%), and 0.19 at most. On ten metallic faces two more held layers moved CO's and O's energies by 0.06 eV on average (2%), and by 0.13 at most.", "notes": ["The energies count from a single molecule, but its vapour can be largely dimers or larger clusters, from which it would bind less strongly."], "adsorption_energy_eV": {"r²SCAN+rVV10": -3.29, "rev-vdW-DF2": -3.0, "vdW-DF2": -1.83, "RPBE": -2.45}, "agreement": "The 4 functionals agree on the sign. They span 1.46 eV, or 44% of r²SCAN+rVV10's value.", "the_same_from_half_of_B2H6_eV": {"r²SCAN+rVV10": -2.21, "rev-vdW-DF2": -1.98, "vdW-DF2": -1.12, "RPBE": -1.49}, "log10_of_the_desorption_rate_per_s": {"about": "Only an estimate, which takes the binding energy for the barrier. Its prefactor of 1e15 per second is assumed, and could be off by two or three powers of ten. Each 0.1 eV of error in the energy is about another, and r²SCAN+rVV10 mostly binds too strongly, so the true rate is probably higher, and may lie outside the range. A reaction may come first.", "150 °C": {"r²SCAN+rVV10": -24, "range_over_the_functionals": [-24, -7]}, "300 °C": {"r²SCAN+rVV10": -14, "range_over_the_functionals": [-14, -1]}}, "in_r²SCAN+rVV10": {"geometry": {"about": "A bond here is a distance within 0.4 Å of the sum of two covalent radii, or 0.3 Å with H.", "binding": "Its B is bonded to 3 Ru of the surface; 3 of its H are each bonded to 1 Ru of the surface.", "bonds_to_the_surface": {"adsorbate B (which had bonds to 3 H) to surface Ru": {"ang": [2.13, 2.13, 2.13], "bond_index_ICOBI": [0.43, 0.43, 0.43]}, "adsorbate H (which had bonds to 1 B) to surface Ru": {"ang": [1.83, 1.83, 1.83], "bond_index_ICOBI": [0.18, 0.18, 0.18]}}, "height_of_its_lowest_B_over_the_outermost_Ru_ang": 1.43, "its_most_changed_bonds_free_and_adsorbed_ang": {"B–H": [[1.19, 1.319], [1.19, 1.316], [1.191, 1.315]]}, "angles_free_and_adsorbed_deg": {"at its bonded B": [[120.0, 120.0, 120.0], [110.6, 110.6, 110.7]]}, "largest_move_in_the_slab_but_for_H_ang": {"Ru": 0.09}, "shortest_distance_to_its_periodic_images_ang": 8.62}, "parts_of_the_energy_eV": {"straining_the_slab": 0.2, "straining_the_adsorbate": 1.27, "joining_the_two_in_those_shapes": -4.76}, "rVV10's_term_within_the_whole_eV": -0.22, "bader_charges_e": {"net_on_the_adsorbate's_atoms": -0.3, "at_its_closest_bonds_before_and_after": {"adsorbate B (which had bonds to 3 H)": [1.93, 1.08], "adsorbate H (which had bonds to 1 B)": [-0.65, -0.46], "surface Ru": [-0.06, 0.04]}}, "dipole_of_the_free_adsorbate_debye": 0.0, "work_function_clean_and_covered_eV": [5.15, 4.95], "d_band_centre_of_the_clean_site_from_the_fermi_level_eV": {"Ru": -1.59}, "vibrations": {"about": "Harmonic and unscaled. The slab is fixed. Modes against the surface are rough, and those under 100 cm⁻¹ aren't listed.", "free_per_cm": [2690, 2689, 2552, 1195, 1195, 1156], "adsorbed_per_cm": [1845, 1835, 1774, 1299, 971, 961, 753, 752, 547, 478, 394, 392], "change_of_zero_point_energy_on_adsorption_eV": 0.03}, "other_relaxed_structures": [{"binding": "Its B is bonded to 3 Ru of the surface; 3 of its H are each bonded to 1 Ru of the surface.", "closest_bonds": ["adsorbate B (which had bonds to 3 H) to surface Ru, 2.16 Å", "adsorbate B (which had bonds to 3 H) to surface Ru, 2.16 Å"], "energy_from_the_same_zero_eV": -3.07}, {"binding": "It is split into BH2 (bonded to the surface's Ru) and H (bonded to the surface's Ru). Within the adsorbate 1 B–H bond opened.", "energy_from_the_same_zero_eV": -2.77}], "structure": {"about": "In Å, from the slab's nearest atom, with z along the outward normal.", "cell_ang": [[10.788, 0.0, 0.0], [-5.394, 9.343, 0.0], [0.0, 0.0, 23.0]], "adsorbate": ["B -1.41 0.81 1.38", "H -0.32 0.19 1.79", "H -1.40 2.06 1.80", "H -2.49 0.19 1.80"], "nearest_atoms_of_the_slab": ["Ru 0.00 0.00 0.00", "Ru -2.81 -0.01 0.00", "Ru -1.40 2.44 0.00", "Ru -4.14 2.39 -0.06", "Ru 1.34 2.39 -0.06", "Ru -1.40 -2.35 -0.06", "Ru 2.65 0.03 -0.06", "Ru 1.30 -2.32 -0.06", "Ru -5.46 0.03 -0.06", "Ru -4.10 -2.32 -0.06", "Ru -2.76 4.71 -0.06", "Ru -0.05 4.71 -0.06", "Ru -1.40 0.81 -2.14"]}}, "as_the_other_functionals_relaxed_it": {"rev-vdW-DF2": {"lattice_longer_by_percent": 0.5, "bond_from_its_B_to_Ru_ang": 2.15}, "vdW-DF2": {"lattice_longer_by_percent": 3.6, "bond_from_its_B_to_Ru_ang": 2.23}, "RPBE": {"lattice_longer_by_percent": 1.4, "bond_from_its_B_to_Ru_ang": 2.16}}, "orbital_levels_from_the_vacuum_eV": {"about": "An empty level within 1.2 eV of the vacuum is left out.", "r²SCAN+rVV10": {"free_adsorbate": {"highest_filled": -8.79, "lowest_empty": -2.52}}}, "runs_below": "They are those on the slab with its adsorbate, and any that ran out of memory. The references' had like inputs, and are left out with their warnings. The first steps were stopped after six on purpose, which the DFT code can call a failure.", "run_times": ["relaxations with a learned potential, and not DFT (68 atoms): 10 s on one shared H100.", "search for poses with the learned potential PET-MAD-S 1.6.0 and D3 (68 atoms): 335 s on 16 vCPUs (AMD EPYC).", "r²SCAN+rVV10 first steps from several poses in the DFT code, 2 runs (68 atoms): 98 to 406 s each on 8 vCPUs (AMD EPYC).", "r²SCAN+rVV10 relaxation (68 atoms): 179 s on 8 vCPUs (AMD EPYC).", "r²SCAN+rVV10 forces at displaced structures, for vibrations, in the DFT code (68 atoms): 1,004 s on 8 vCPUs (AMD EPYC).", "r²SCAN+rVV10 single point, 3 runs (68 atoms): 249 to 698 s each on 8 vCPUs (AMD EPYC).", "rev-vdW-DF2 relaxation (68 atoms): 120 s on 8 vCPUs (AMD EPYC).", "rev-vdW-DF2 single point (68 atoms): 66 s on 8 vCPUs (AMD EPYC).", "vdW-DF2 relaxation (68 atoms): 183 s on 8 vCPUs (AMD EPYC).", "vdW-DF2 single point (68 atoms): 99 s on 8 vCPUs (AMD EPYC).", "RPBE relaxation (68 atoms): 74 s on 8 vCPUs (AMD EPYC).", "RPBE single point (68 atoms): 60 s on 8 vCPUs (AMD EPYC)."]}